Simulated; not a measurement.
{"material": "amorphous SiO₂/largely crystalline HfO₂ with an oxide layer of Ti, at 3.6×10¹⁴ cations/cm²", "family": "thinner and thicker dipole layers between amorphous silica and largely crystalline hafnia", "design": {"dopant": "Ti", "codopant": null, "share": 50, "cations": 4}, "added_cations_1e14_per_cm2": {"Ti": 3.63}, "method": "Learned potentials made this structure. NEP89 quenched the two films, and PET-MAD relaxed them, and then, with every mass set to 25 u, melted the middle of the stack at 5000 K, held it at 3200 K for 4.5 ps, cooled it to 1400 K in 9 ps and then to 100 K, and relaxed it. r²SCAN at 500 eV (PAW, Γ point, dipole correction) then relaxed it for up to 12 steps, towards 0.12 eV/Å. Atoms tagged 0 stayed where the potentials put them, and those tagged 2 moved as one body. The undoped stacks' and crystalline oxides' values were calculated beforehand in the DFT code, with the same PAW files. A threshold shift is the vacuum step of a blank, which is the same stack with a layer of HfO₂, less this stack's. The blank's layer has as many cations as this one. What HSE06 adds to the blank is taken from a blank with eight. No cell was tested for whether bonds still join the silica to the hafnia.", "check_against_measurements": "At this dose the method failed its check. With La, Al and Y, mean shifts from the blank were 0.165 V off, where predicting no shift gives 0.166, though the three came out in the measured order. From the stack with no layer, which wasn't the check's zero, they were 0.05 V off. The measured values were interpolated or scaled from other doses, and the other elements and quantities are unchecked at this one. Measured with Ti alone, in other stacks: about +0.25 V for 1 nm of its oxide (Maeng et al., Applied Physics Letters 96, 082905, 2010).", "limits": "There is no silicon channel, gate metal or fixed charge, and the layer was put at the interface by hand. The potentials have no explicit long-range electrostatics. PET-MAD's energies favour large dipoles more than r²SCAN's do, so it probably exaggerates differences between layers. The slab's free faces can set its gap. The melt's height is fixed by an assumed volume for each oxide, which the added thickness mostly repeats.", "note": "This is one small glass. Its step scatters from glass to glass by 0.6 to 1.2 V, depending on the layer, so only the mean of many is a prediction. A state's shares are as the DFT code divides it among the atoms, and another division would give other shares.", "zero_of_the_shifts": "The blank only adds HfO₂ to HfO₂, which should shift nothing, yet its vacuum step lies 0.21 ± 0.05 V from that of the stack with no layer, for an unknown cause. So the zero of these shifts is unsure by about that much, and those from the blank were mostly more negative than the measured ones. This layer's mean shift is negative from the blank and positive from the stack with no layer, so the calculation doesn't show which way it moves a threshold.", "threshold_shift_of_all_cells_V": {"mean": -0.083, "standard_error": 0.065, "cells": 126, "mean_from_the_stack_with_no_layer": 0.122}, "r2SCAN": {"vacuum_step_hafnia_less_silica_eV": -1.958, "slab_gap_eV": 3.201, "highest_filled_state_shares": {"O": 0.95, "Si": 0.02, "Hf": 0.02, "Ti": 0.01}, "lowest_empty_state_shares": {"O": 0.21, "Si": 0.0, "Hf": 0.05, "Ti": 0.74}, "threshold_shift_V": 0.36, "largest_force_left_eV_per_angstrom": 0.862, "dopants": {"Ti": {"effective_coordination_number": 5.05, "oxygen_bond_angstrom": 1.913, "share_of_its_oxygens_on_Si": 0.11, "share_of_its_oxygens_on_Hf": 0.89}}, "Si_O_Si_bridges": 44, "oxygens_on_one_Si": 8, "O_O_bonds": 0}, "structure_from_the_learned_potentials": {"cell_angstrom": [10.5, 10.5, 28.0], "elements": "O O Si O O Si O Si Si O O O Si O O O O O O O O O O Si O O O O O Si Si O Si Si O O O O Si O O O O Si Si O Si Si Si O O Si Si O Si O O O Si O O O Si O Si O O Si O O O Si O O Hf O O O Hf O Hf O O O O O O Hf O O Hf O O O O O Hf O Hf O Hf O Hf O Hf Hf O Hf Hf Hf O Hf O O Hf O O Hf O Hf O Hf O O O O O O O O Hf Hf O Hf O O O O Hf O Hf O O O O O O O O O Ti Ti O O Ti Ti", "tags": "101110010000011110111100011001100101111000100010100000101101001000011010121221211211122112111121122211222212222121212122112212211112111222211212111111111111", "positions_angstrom": [[6.762, 7.168, 11.415], [4.267, 9.809, 8.879], [2.335, 2.801, 10.649], [5.034, 1.927, 13.282], [0.845, 2.674, 11.297], [1.011, 0.326, 6.832], [6.202, 9.382, 6.959], [8.088, 9.655, 13.036], [4.406, 6.244, 7.301], [1.91, 1.123, 5.73], [3.037, 5.492, 7.691], [6.726, 3.792, 5.271], [10.164, 8.204, 6.719], [1.153, 6.484, 9.998], [5.664, 7.658, 19.04], [1.352, 0.082, 12.716], [9.051, 3.986, 11.093], [7.624, 4.59, 7.689], [2.267, 9.382, 10.548], [6.812, 0.126, 13.307], [3.288, 2.39, 17.089], [2.853, 1.373, 10.054], [8.337, 10.475, 7.949], [10.288, 6.881, 9.261], [7.386, 8.302, 8.998], [2.099, 3.886, 9.463], [8.213, 9.35, 11.407], [5.408, 3.419, 7.553], [9.9, 5.67, 8.255], [1.888, 9.227, 12.13], [6.65, 7.037, 13.042], [10.489, 1.35, 7.537], [3.357, 1.663, 6.257], [1.405, 6.463, 11.584], [8.288, 2.269, 6.618], [0.598, 5.218, 12.298], [3.023, 6.395, 11.812], [4.674, 4.068, 15.206], [7.85, 8.019, 10.54], [9.252, 4.658, 5.767], [2.946, 2.609, 7.538], [0.332, 9.541, 6.106], [5.083, 7.095, 13.505], [2.288, 4.052, 7.866], [7.985, 3.82, 6.299], [8.599, 2.178, 9.253], [7.922, 2.986, 10.503], [4.647, 9.438, 7.338], [2.814, 10.376, 9.41], [0.233, 6.815, 6.084], [1.908, 10.267, 8.056], [6.268, 4.406, 8.542], [8.918, 1.454, 7.856], [4.84, 5.424, 5.935], [10.364, 3.763, 12.027], [10.433, 8.205, 8.333], [0.9, 7.897, 12.204], [6.624, 3.837, 9.986], [7.622, 9.087, 7.613], [9.165, 7.084, 10.393], [4.16, 0.255, 6.485], [5.475, 5.844, 8.509], [6.631, 1.707, 13.124], [4.175, 7.852, 7.091], [10.364, 5.351, 6.722], [8.543, 8.26, 6.56], [1.026, 4.237, 6.865], [3.506, 7.18, 13.173], [7.1, 5.596, 13.643], [4.233, 2.712, 5.341], [7.31, 2.072, 11.683], [5.255, 3.833, 5.956], [5.256, 5.851, 17.141], [6.746, 0.724, 22.669], [7.202, 2.491, 18.64], [6.749, 4.223, 22.678], [1.495, 0.722, 22.669], [2.98, 7.699, 18.996], [2.79, 9.464, 22.3], [0.292, 1.26, 15.871], [6.924, 5.838, 18.504], [9.516, 2.471, 20.91], [5.636, 0.72, 19.069], [7.838, 5.042, 16.606], [3.213, 9.49, 17.107], [9.188, 7.723, 22.721], [6.794, 5.97, 20.717], [4.416, 0.665, 17.51], [5.615, 4.118, 18.987], [6.791, 9.473, 20.712], [1.026, 6.088, 15.489], [8.202, 4.309, 18.959], [0.453, 9.42, 17.228], [8.132, 7.489, 18.348], [6.795, 2.48, 20.715], [0.207, 4.273, 15.903], [6.693, 4.34, 15.061], [1.543, 5.968, 20.717], [2.793, 2.467, 22.303], [6.747, 7.725, 22.67], [7.091, 9.354, 18.514], [0.455, 4.041, 18.878], [8.042, 9.47, 22.295], [4.263, 9.466, 20.91], [0.129, 0.721, 21.195], [8.043, 2.469, 22.299], [0.45, 0.92, 18.924], [8.043, 5.97, 22.302], [2.792, 5.965, 22.304], [0.128, 7.72, 21.196], [3.936, 7.717, 22.727], [1.84, 9.454, 18.651], [3.941, 4.216, 22.729], [2.278, 2.287, 14.15], [5.377, 7.718, 21.199], [8.116, 0.65, 18.798], [4.265, 5.968, 20.916], [0.348, 1.303, 13.92], [1.495, 7.717, 22.672], [0.132, 4.221, 21.2], [2.455, 6.515, 16.863], [9.678, 0.603, 17.319], [9.188, 0.718, 22.72], [9.514, 9.472, 20.904], [10.387, 6.088, 17.508], [3.936, 0.712, 22.722], [1.545, 2.477, 20.716], [3.201, 8.76, 12.985], [2.974, 0.729, 18.954], [3.296, 3.408, 11.812], [1.59, 6.024, 18.642], [5.382, 4.22, 21.203], [2.558, 6.467, 14.281], [1.923, 2.52, 18.647], [9.985, 3.022, 13.39], [4.268, 2.47, 20.916], [1.541, 9.468, 20.713], [9.191, 4.219, 22.723], [5.377, 0.718, 21.197], [9.344, 10.422, 13.662], [4.277, 7.722, 17.494], [1.498, 4.22, 22.677], [5.805, 2.487, 17.102], [9.516, 5.97, 20.913], [10.187, 7.518, 15.515], [5.64, 9.403, 17.132], [0.424, 7.813, 19.092], [8.498, 9.46, 16.963], [7.594, 8.21, 13.666], [7.267, 2.666, 14.286], [4.489, 3.948, 17.332], [9.748, 7.981, 17.228], [8.83, 2.533, 17.26], [2.998, 4.36, 18.526], [9.53, 4.28, 17.303], [3.684, 3.074, 13.602]]}, "structure_after_r2SCAN": {"cell_angstrom": [10.5, 10.5, 28.0], "elements": "O O Si O O Si O Si Si O O O Si O O O O O O O O O O Si O O O O O Si Si O Si Si O O O O Si O O O O Si Si O Si Si Si O O Si Si O Si O O O Si O O O Si O Si O O Si O O O Si O O Hf O O O Hf O Hf O O O O O O Hf O O Hf O O O O O Hf O Hf O Hf O Hf O Hf Hf O Hf Hf Hf O Hf O O Hf O O Hf O Hf O Hf O O O O O O O O Hf Hf O Hf O O O O Hf O Hf O O O O O O O O O Ti Ti O O Ti Ti", "tags": "101110010000011110111100011001100101111000100010100000101101001000011010121221211211122112111121122211222212222121212122112212211112111222211212111111111111", "positions_angstrom": [[6.7, 7.275, 11.356], [4.267, 9.809, 8.879], [2.343, 2.742, 10.541], [4.936, 1.319, 12.769], [0.833, 2.561, 11.095], [1.011, 0.326, 6.832], [6.202, 9.382, 6.959], [8.211, 9.417, 13.234], [4.406, 6.244, 7.301], [1.91, 1.123, 5.73], [3.037, 5.492, 7.691], [6.726, 3.792, 5.271], [10.164, 8.204, 6.719], [1.089, 6.343, 10.015], [5.617, 6.527, 18.416], [1.121, -0.155, 12.806], [8.969, 3.906, 11.1], [7.624, 4.59, 7.689], [2.206, 9.365, 10.571], [6.954, -0.078, 13.337], [3.341, 1.188, 16.347], [2.904, 1.323, 10.019], [8.337, 10.475, 7.949], [10.288, 6.881, 9.261], [7.386, 8.302, 8.998], [2.12, 3.899, 9.449], [8.448, 9.228, 11.586], [5.408, 3.419, 7.553], [9.9, 5.67, 8.255], [1.806, 9.076, 12.133], [6.626, 6.942, 12.945], [10.489, 1.35, 7.537], [3.357, 1.663, 6.257], [1.41, 6.285, 11.582], [8.288, 2.269, 6.618], [0.654, 4.951, 12.361], [3.042, 6.323, 11.639], [4.575, 3.319, 14.828], [7.895, 8.047, 10.552], [9.252, 4.658, 5.767], [2.946, 2.609, 7.538], [0.332, 9.541, 6.106], [5.065, 6.957, 13.454], [2.288, 4.052, 7.866], [7.985, 3.82, 6.299], [8.599, 2.178, 9.253], [7.851, 2.908, 10.469], [4.647, 9.438, 7.338], [2.803, 10.321, 9.414], [0.233, 6.815, 6.084], [1.908, 10.267, 8.056], [6.268, 4.406, 8.542], [8.918, 1.454, 7.856], [4.84, 5.424, 5.935], [10.322, 3.523, 11.898], [10.433, 8.205, 8.333], [0.871, 7.711, 12.184], [6.579, 3.809, 9.991], [7.622, 9.087, 7.613], [9.147, 7.044, 10.376], [4.16, 0.255, 6.485], [5.475, 5.844, 8.509], [6.56, 1.383, 12.844], [4.175, 7.852, 7.091], [10.364, 5.351, 6.722], [8.543, 8.26, 6.56], [1.026, 4.237, 6.865], [3.494, 7.021, 13.053], [7.073, 5.446, 13.341], [4.233, 2.712, 5.341], [7.26, 1.765, 11.432], [5.255, 3.833, 5.956], [5.535, 4.989, 16.388], [6.709, -0.451, 22.014], [7.17, 1.364, 17.982], [6.712, 3.048, 22.024], [1.458, -0.453, 22.015], [2.932, 6.538, 18.344], [2.753, 8.289, 21.646], [0.77, 0.612, 16.052], [6.958, 4.775, 17.941], [9.479, 1.297, 20.255], [5.613, -0.509, 18.435], [7.996, 4.188, 16.096], [3.17, 8.315, 16.454], [9.15, 6.549, 22.067], [6.757, 4.795, 20.062], [4.414, -0.531, 16.859], [5.581, 3.04, 18.276], [6.754, 8.298, 20.057], [1.026, 5.033, 14.856], [8.178, 3.147, 18.337], [0.41, 8.319, 16.503], [8.164, 6.386, 17.887], [6.758, 1.305, 20.06], [0.278, 3.088, 15.394], [6.586, 4.178, 14.712], [1.506, 4.793, 20.062], [2.756, 1.292, 21.648], [6.71, 6.55, 22.016], [7.039, 8.21, 17.907], [0.38, 2.89, 18.271], [8.005, 8.295, 21.641], [4.226, 8.291, 20.255], [0.092, -0.454, 20.541], [8.006, 1.295, 21.645], [0.334, -0.389, 18.361], [8.006, 4.796, 21.648], [2.754, 4.79, 21.65], [0.091, 6.546, 20.542], [3.899, 6.543, 22.072], [1.766, 8.314, 17.989], [3.904, 3.041, 22.074], [2.202, 2.068, 13.866], [5.34, 6.543, 20.545], [8.094, -0.469, 18.103], [4.228, 4.793, 20.262], [0.412, 1.171, 14.116], [1.457, 6.542, 22.018], [0.094, 3.046, 20.545], [2.538, 5.226, 16.264], [9.572, -0.547, 16.666], [9.15, -0.457, 22.066], [9.477, 8.297, 20.249], [10.464, 4.944, 16.851], [3.898, -0.462, 22.068], [1.508, 1.302, 20.061], [3.147, 8.61, 12.96], [2.903, -0.411, 18.232], [3.33, 3.337, 11.688], [1.637, 4.812, 18.001], [5.345, 3.045, 20.549], [2.569, 6.161, 14.03], [1.738, 1.237, 17.75], [9.88, 2.626, 13.145], [4.23, 1.295, 20.261], [1.504, 8.294, 20.058], [9.154, 3.044, 22.068], [5.34, -0.457, 20.542], [9.352, 10.064, 14.259], [4.228, 6.6, 16.832], [1.461, 3.045, 22.023], [5.756, 1.244, 16.512], [9.478, 4.796, 20.258], [10.125, 6.361, 14.935], [5.626, 8.239, 16.479], [0.385, 6.682, 18.405], [8.455, 8.262, 16.396], [7.605, 7.98, 13.723], [7.029, 2.508, 13.89], [4.417, 2.677, 16.693], [9.737, 6.842, 16.675], [8.789, 1.431, 16.571], [2.914, 3.085, 17.822], [9.537, 3.173, 16.797], [3.759, 2.567, 13.288]]}, "run_times": ["melt and quench of 2 cells with the learned potential PET-MAD, 64 runs (156 atoms): 2,020 to 5,730 s each on 4 vCPUs (AMD EPYC, Intel Xeon).", "r²SCAN relaxation, 128 runs (156 atoms): 102 to 724 s each on 16 vCPUs (AMD EPYC, Intel Xeon).", "HSE06 single point, 4 runs (156 atoms): 364 to 575 s each on 16 vCPUs (AMD EPYC)."]}